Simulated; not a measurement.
{"subject": "Segregation of As in place of Si to the coincidence interface of tetragonal MoSi2(110) with Ta-terminated WC-type TaN(0001)", "series": ["Guests in place of Si at the coincidence interface of tetragonal MoSi2(110) with Ta-terminated WC-type TaN(0001), in which the guest changes", "As in place of Si at the interfaces of MoSi2 (C11b), in which the other material or the faces that meet changes"], "method": "Plane-wave PAW r²SCAN in our DFT code, at a cutoff of 510 eV, with no spin–orbit coupling, zero-point energy or entropy. The periodic cell has 135 sites and one guest for every 0.71 nm² of the interface, 9.0 Å from its images. Its size is fixed, and its second interface, whose atoms are held, is 13.6 Å away across the MoSi2. The learned potential PET-MAD proposed forms at the interface from 80 starts. r²SCAN relaxed 10 of those forms, mostly the likeliest to be lowest. The perfect crystal, in a cell of 81 sites, was searched likewise. Throughout, the perfect crystal included, the guest replaces one Si atom. It may prefer another sort of site, which isn't compared here. A guest beside a vacancy wasn't tried, and a large one may lie lower there. Nor was it tried on the sites of the TaN or inside that, where it may lie lower. Relaxations ran to 0.015 eV/Å, looser than the program's default, on 6 k-points with a Gaussian smearing of 0.25 eV. Each energy is a single point on 34 k-points, at a smearing of 0.15 eV, with a search for lower electronic states, extrapolated to no smearing. In those the program solves a few k-points and interpolates to the rest, which isn't its default, and the search's trials take a coarser mesh. The other cells' meshes are about as dense. The other methods are such single points on r²SCAN's lowest structures, scaled to their own volume of MoSi2: PBEsol (480 eV, lengths × 0.9978) and RPBE (480 eV, lengths × 1.0101). Neighbours are an element's atoms up to 1.25 times as far as its nearest. A segregation energy is a form's energy less that of the guest's lowest form in the perfect crystal, so a negative one means that the interface binds it. The perfect crystal's lowest form was also relaxed in r²SCAN in a cell of 432 sites. That changes its lowest energy by -0.05 eV in r²SCAN, -0.05 eV in PBEsol and -0.05 eV in RPBE, and the segregation energies count from there. Whether the guest would dissolve or precipitate isn't tested.", "known_errors": "In our tests on 6 cases at interfaces, twice the area moved the lowest segregation energy by 0.04 eV on average (8% of the mean size, and at most 0.11 eV), and the change in the work of separation by 0.07 eV on average (8% of the mean size, and at most 0.18 eV). Harder searches on other potentials found a form over 0.05 eV lower, in the bulk or at the interface, in none of 20 random cases, and on the faces in 4 of 20. None of those tests had a compound wire or SiO2. In MoSi2 and WSi2 a defect's energy can converge slowly with the cell's size. So a weak binding's sign may differ at a lower coverage. ", "lab_check": "Too few measurements could be compared to pass or fail our segregation energies at interfaces. Against the only one, a loosely measured enthalpy at Al's interface with Al₂O₃, r²SCAN bound the guest too weakly, by 57% of the measured size.", "clean_interface": {"method": "r²SCAN", "surface_cells_of_wire_and_partner": [4, 9], "angle_between_their_shortest_lattice_vectors_deg": 0.1, "wire_strain_percent": 0, "partner_principal_strains_percent": [2.8, 2.5], "wire_thickness_A": 13.6, "partner_thickness_A": 11.0, "wire_atoms_in_a_full_layer": 12, "wire_atoms_added_at_the_interface": 0, "wires_outer_layers": [{"atoms": 12, "spacing_from_the_partners_first_layer_A": 2.36}], "pairs_across_the_interface": {"Mo-N": {"shortest_A": 3.85}, "Mo-Ta": {"shortest_A": 2.56, "within_3.89_A": {"pairs_per_nm2": 24.0, "mean_A": 3.26}}, "Si-N": {"shortest_A": 3.72}, "Si-Ta": {"shortest_A": 2.53, "within_3.37_A": {"pairs_per_nm2": 25.4, "mean_A": 2.82}}}, "work_of_separation_J_m2": 4.58, "work_of_parting_one_layer_within_the_wire_J_m2": 3.77, "found_by": "learned potentials' searches over translations and the number of the wire's formula units, with the lowest forms relaxed in r²SCAN. The orientation and termination were chosen, and the interface was kept sharp."}, "in_the_perfect_crystal": [{"form": "in place of Si", "r²SCAN": {"site_without_the_guest": {"neighbours": "9 Si at a mean 2.88 Å and 5 Mo at a mean 2.60 Å", "Voronoi_volume_A3": 13.4}, "guest_to_neighbours_A": {"Mo": [2.6, 2.6, 2.6, 2.6, 2.63], "Si": [2.64, 2.69, 2.69, 2.69, 2.69, 3.22, 3.22, 3.22, 3.22]}, "guest_Voronoi_volume_A3": 13.8, "largest_move_of_the_host_A": 0.06, "guest_Bader_charge_e": -0.54}}], "at_the_interface": [{"form": "in place of Si, 1.4 Å from the plane", "such_places_per_nm2": 1.41, "r²SCAN": {"site_without_the_guest": {"neighbours": "4 Mo at a mean 2.58 Å, 6 Si at a mean 2.71 Å and 1 Ta at a mean 2.53 Å", "Voronoi_volume_A3": 13.2}, "guest_to_neighbours_A": {"Mo": [2.49, 2.58, 2.63, 2.69], "Ta": [2.52], "Si": [2.55, 2.59, 2.66, 2.73, 3.09, 3.12]}, "guest_Voronoi_volume_A3": 13.9, "largest_move_of_the_host_A": 0.1, "guest_Bader_charge_e": -0.76, "segregation_energy_eV": -0.17}}, {"form": "in place of Si, 1.4 Å from the plane", "such_places_per_nm2": 1.41, "r²SCAN": {"site_without_the_guest": {"neighbours": "4 Mo at a mean 2.57 Å, 6 Si at a mean 2.72 Å and 1 Ta at a mean 2.53 Å", "Voronoi_volume_A3": 13.2}, "guest_to_neighbours_A": {"Mo": [2.51, 2.56, 2.58, 2.71], "Ta": [2.51], "Si": [2.57, 2.64, 2.65, 2.74, 3.09, 3.14]}, "guest_Voronoi_volume_A3": 13.9, "largest_move_of_the_host_A": 0.09, "guest_Bader_charge_e": -0.72, "segregation_energy_eV": -0.14}}, {"form": "in place of Si, 3.4 Å from the plane", "such_places_per_nm2": 1.41, "r²SCAN": {"site_without_the_guest": {"neighbours": "5 Mo at a mean 2.61 Å and 6 Si at a mean 2.73 Å", "Voronoi_volume_A3": 13.6}, "guest_to_neighbours_A": {"Mo": [2.57, 2.6, 2.61, 2.62, 2.65], "Si": [2.64, 2.67, 2.68, 2.75, 2.78, 3.25, 3.25, 3.26]}, "guest_Voronoi_volume_A3": 14.1, "largest_move_of_the_host_A": 0.11, "guest_Bader_charge_e": -0.55, "segregation_energy_eV": -0.1}}, {"form": "in place of Si, 3.4 Å from the plane", "such_places_per_nm2": 1.41, "r²SCAN": {"site_without_the_guest": {"neighbours": "5 Mo at a mean 2.60 Å and 7 Si at a mean 2.80 Å", "Voronoi_volume_A3": 13.5}, "guest_to_neighbours_A": {"Mo": [2.54, 2.6, 2.61, 2.62, 2.64], "Si": [2.64, 2.66, 2.67, 2.72, 2.8, 3.23, 3.23]}, "guest_Voronoi_volume_A3": 14.0, "largest_move_of_the_host_A": 0.12, "guest_Bader_charge_e": -0.54, "segregation_energy_eV": -0.06}}, {"form": "in place of Si, 3.4 Å from the plane", "such_places_per_nm2": 1.41, "r²SCAN": {"site_without_the_guest": {"neighbours": "5 Mo at a mean 2.61 Å and 9 Si at a mean 2.88 Å", "Voronoi_volume_A3": 13.6}, "guest_to_neighbours_A": {"Mo": [2.57, 2.59, 2.62, 2.62, 2.63], "Si": [2.66, 2.68, 2.68, 2.68, 2.9, 3.04, 3.23, 3.23, 3.24]}, "guest_Voronoi_volume_A3": 14.0, "largest_move_of_the_host_A": 0.11, "guest_Bader_charge_e": -0.53, "segregation_energy_eV": -0.04}}, {"form": "in place of Si, 1.1 Å from the plane", "such_places_per_nm2": 1.41, "r²SCAN": {"site_without_the_guest": {"neighbours": "4 Si at a mean 2.66 Å, 4 Mo at a mean 2.61 Å and 3 Ta at a mean 2.86 Å", "Voronoi_volume_A3": 14.0}, "guest_to_neighbours_A": {"Mo": [2.55, 2.57, 2.6, 2.75], "Si": [2.59, 2.75, 2.77, 2.83], "Ta": [2.7, 2.71, 3.14]}, "guest_Voronoi_volume_A3": 14.4, "largest_move_of_the_host_A": 0.09, "guest_Bader_charge_e": -0.78, "segregation_energy_eV": 0.0}}, {"form": "in place of Si, 1.1 Å from the plane (the roomiest site)", "such_places_per_nm2": 1.41, "r²SCAN": {"site_without_the_guest": {"neighbours": "4 Si at a mean 2.64 Å, 4 Mo at a mean 2.65 Å and 2 Ta at a mean 2.76 Å", "Voronoi_volume_A3": 14.5}, "guest_to_neighbours_A": {"Mo": [2.58, 2.68, 2.69, 2.73], "Si": [2.59, 2.72, 2.75, 2.76], "Ta": [2.62, 2.88]}, "guest_Voronoi_volume_A3": 14.9, "largest_move_of_the_host_A": 0.08, "guest_Bader_charge_e": -0.69, "segregation_energy_eV": 0.03}}, {"form": "in place of Si, 3.5 Å from the plane (the tightest site)", "such_places_per_nm2": 1.41, "r²SCAN": {"site_without_the_guest": {"neighbours": "5 Si at a mean 2.57 Å and 5 Mo at a mean 2.60 Å", "Voronoi_volume_A3": 13.0}, "guest_to_neighbours_A": {"Si": [2.51, 2.61, 2.67, 2.67, 2.7], "Mo": [2.58, 2.58, 2.59, 2.61, 2.64]}, "guest_Voronoi_volume_A3": 13.5, "largest_move_of_the_host_A": 0.08, "guest_Bader_charge_e": -0.57, "segregation_energy_eV": 0.15}}], "lowest_form": {"segregation_energy_eV": {"r²SCAN": -0.17, "PBEsol": -0.18, "RPBE": -0.16}, "agreement": "The methods agree on the sign. In r²SCAN, PBEsol and RPBE the interface binds the guest. They span 0.02 eV, or 11% of the largest.", "second_code": "On the same structures and the relaxations' k-points, VASP's r²SCAN differs from our DFT code's by +0.001 eV, or 0.6% of the value."}, "cohesion": {"method": "The cell is parted between its two materials by 13 Å of vacuum, with a dipole correction, and relaxed. The change in the work of separation is the guest's energy on the faces less that in its lowest form at the interface (Rice and Wang's measure), so a positive one strengthens it and a negative one embrittles it. This is ideal brittle parting, with no plasticity, and it matters only as far as the guest gathers there. r²SCAN relaxed 2 of the potential's forms on the faces. The two materials stay joined at the cell's second interface.", "lab_check": "This sort missed its lab check, of the sign of a guest's effect on adhesion. With the guest in the lowest form that counted on either face, r²SCAN (in some cases r²SCAN+rVV10) had the right sign in 12 of 13 cases where it lowers a measured adhesion, and in 6 of 11 where it raises one (3 of 11 before we found values on oxides' faces unsound, and stopped counting them). With the guest kept on the wire's face those were 9 of 13 and 9 of 11. Most of the measurements are loose, and a bare face can be far more reactive than a real one.", "doubts": ["Some of these results are doubtful; see the notes after them."], "with_the_guest_on_the_face_of_the_wire": {"form": "in place of Si, 1.3 Å beyond the outermost plane of the face of MoSi2", "r²SCAN": {"site_without_the_guest": {"neighbours": "4 Si at a mean 2.61 Å and 4 Mo at a mean 2.61 Å"}, "guest_off_that_site_A": 1.44, "guest_to_neighbours_A": {"Si": [2.35], "Mo": [2.67, 2.67]}, "largest_move_of_the_host_A": 0.11, "guest_Bader_charge_e": -0.63, "change_in_work_function_eV": 0.35, "segregation_energy_eV": -0.97}, "change_in_work_of_separation_eV_per_guest": {"r²SCAN": -0.79, "PBEsol": -0.43, "RPBE": -0.83}, "at_this_coverage": {"r²SCAN": {"J_m2": -0.18, "percent_of_the_clean_work": -3.9}}, "agreement": "The methods agree on the sign. In r²SCAN, PBEsol and RPBE it lowers the work of this parting, which isn't the easiest. They span 0.40 eV, or 48% of the largest."}, "with_the_guest_on_the_face_of_the_other_material": {"form": "1.9 Å beyond the outermost plane of the face of TaN, with one Si site left empty on the other face", "r²SCAN": {"site_without_the_guest": {"neighbours": "4 Si at a mean 2.61 Å and 4 Mo at a mean 2.61 Å"}, "guest_to_neighbours_A": {"Ta": [2.6, 2.6, 2.61], "N": [3.34]}, "largest_move_of_the_host_A": 0.07, "guest_Bader_charge_e": -0.94, "change_in_work_function_eV": 0.18, "segregation_energy_eV": -2.63}, "change_in_work_of_separation_eV_per_guest": {"r²SCAN": -2.46, "PBEsol": -1.83, "RPBE": -2.39}, "at_this_coverage": {"r²SCAN": {"J_m2": -0.56, "percent_of_the_clean_work": -12.2}}, "agreement": "The methods agree on the sign. In r²SCAN, PBEsol and RPBE it lowers the work of separation of the interface. They span 0.63 eV, or 26% of the largest."}, "notes_on_the_results": {"doubts": ["In r²SCAN, on the faces, the cell without the guest is magnetic, which may be an artefact.", "The clean MoSi2 parts more easily within itself, so this isn't where the joint would break, and its own atoms may also gain by staying on the other face."]}}, "structure": {"about": "The lowest form at the interface, relaxed in r²SCAN, in Å, from the guest outwards. The interface is normal to z.", "cell": [[9.035, 0.0, 0.0], [4.496, 7.837, 0.0], [-0.118, 0.205, 24.664]], "atoms": "As 0.00 0.00 0.00; Mo 1.18 0.65 -2.09; Ta 0.06 -0.28 2.50; Si -1.13 -0.68 -2.19; Mo 0.02 2.57 0.12; Si 0.01 -2.58 0.23; Mo -2.26 -1.34 0.13; Si -2.33 1.26 0.28; Mo 2.33 -1.34 0.15; Si 2.40 1.27 0.27; Si -1.11 1.97 -2.11; Si 1.19 -1.98 -2.11; Ta -1.50 2.34 2.54; Ta 1.56 2.35 2.55; Ta -2.93 -0.31 2.59; Ta 3.01 -0.31 2.61; Mo -3.35 0.66 -2.09; Mo -1.09 -3.25 -2.11; Si 1.16 3.25 -2.09; Si 3.43 -0.65 -2.08; Ta -1.38 -2.94 2.54; Ta 1.46 -2.93 2.51; N -1.45 0.57 4.00; N 1.54 0.57 4.01; Si 0.06 0.01 -4.38; Si -3.33 -1.95 -2.17; Si -2.12 3.91 0.24; Si 3.44 1.97 -2.06; N 0.05 -2.04 3.99; Si -4.47 0.03 0.41; Si -2.30 -3.90 0.25; N 0.03 3.16 3.95; Si -2.24 1.29 -4.35; Mo 0.03 2.60 -4.37; Mo -2.22 -1.31 -4.39; Si 0.03 -2.63 -4.37; Mo 2.30 -1.31 -4.36; Si 2.29 1.30 -4.38; Si -4.46 -2.56 -0.08; Mo 4.54 2.75 0.14; N -2.96 -2.05 3.96; N 3.04 -2.06 3.97; Ta 0.04 -0.31 5.41; Ta 4.56 2.15 2.64; Ta -4.48 -2.90 2.43; N 3.06 3.16 4.00; Ta -1.47 2.30 5.41; Ta 1.54 2.30 5.41; N 4.55 0.50 4.07; Ta -2.97 -0.32 5.42; Si -4.47 0.01 -4.36; Ta 3.05 -0.32 5.44; Si -2.19 -3.92 -4.36; Ta -1.46 -2.93 5.39; Ta 1.56 -2.93 5.40; Mo 1.16 0.65 -6.63; Si -1.10 -0.67 -6.65; Si -4.49 -2.63 -4.38; Mo 4.55 2.61 -4.36; Mo -5.61 -3.28 -2.12; Si 5.67 3.27 -2.08; Si -1.08 1.96 -6.62; Si 1.18 -1.96 -6.62; N -1.46 0.56 6.84; N 1.55 0.56 6.85; N 0.05 -2.05 6.83; Mo -3.35 0.64 -6.62; Ta 4.55 2.29 5.44; Si 1.16 3.26 -6.63; Si 3.41 -0.67 -6.62; Mo -1.08 -3.27 -6.64; N 0.03 3.17 6.83; Ta -4.47 -2.93 5.37; Si -3.33 -1.97 -6.65; N -2.97 -2.06 6.82; Si 3.43 1.97 -6.64; N 3.06 -2.06 6.84; N 6.04 3.17 4.00; N 3.04 3.17 6.84; N 4.55 0.55 6.86; Ta 0.05 -0.32 8.27; Ta 1.54 2.30 8.27; Ta -1.46 2.30 8.29; Ta -2.98 -0.31 8.26; Ta 3.05 -0.31 8.31; Ta -1.46 -2.92 8.24; Si 0.04 -0.01 -8.90; Ta 1.55 -2.93 8.28; Si -6.72 -3.92 -4.39; Si -2.25 1.28 -8.84; Mo 2.29 -1.32 -8.87; Mo 0.04 2.62 -8.89; Mo -5.60 -3.27 -6.63; Mo -2.21 -1.33 -8.92; Si 2.28 1.30 -8.91; Si 0.05 -2.63 -8.93; Si 5.66 3.25 -6.64; N 6.06 3.17 6.85; Ta 4.55 2.30 8.29; N -1.44 0.56 9.69; Ta -4.48 -2.93 8.24; N 1.54 0.56 9.73; N 0.04 -2.07 9.67; Si 4.58 0.00 -8.84; Si 2.31 -3.92 -8.91; Si -2.19 -3.93 -8.95; N 0.04 3.16 9.68; N -3.01 -2.03 9.61; Si -4.47 -2.62 -8.92; Mo 4.55 2.59 -8.89; N 3.05 -2.07 9.72; N 3.05 3.18 9.68; N 4.57 0.56 9.71; Si -1.12 1.92 -10.91; Ta 0.06 -0.37 11.14; Mo 1.12 0.66 -11.13; Si -1.17 -0.64 -11.26; Si 1.22 -1.88 -11.23; Si 3.47 -0.68 -10.91; Ta -2.94 -0.29 11.09; Ta 1.60 2.29 11.14; Ta -1.57 -2.85 11.03; Ta -1.42 2.30 11.23; Mo -3.39 0.63 -11.12; Ta 3.07 -0.34 11.24; Ta 1.51 -3.01 11.16; Mo -0.96 -3.35 -11.14; Si 1.11 3.31 -11.25; N 6.07 3.17 9.69; Si 3.40 1.88 -11.23; Si -3.28 -1.99 -11.37; Ta 4.58 2.37 11.14; Ta -4.48 -2.96 11.08; Mo -5.61 -3.24 -11.14; Si 5.75 3.18 -11.24"}, "run_times": ["relaxations with the learned potential PET-MAD, which propose the guest's sites, 3 runs (81 to 135 atoms): 72 to 141 s each on 16 vCPUs (AMD EPYC, Intel Xeon).", "r²SCAN relaxation in our DFT code, 15 runs (81 to 135 atoms): 58 to 1,452 s each on 8 vCPUs (AMD EPYC, Intel Xeon).", "r²SCAN single point, with a search for lower electronic states, in our DFT code, 4 runs (81 atoms): 231 to 473 s each on 8 vCPUs (AMD EPYC, Intel Xeon).", "PBEsol stresses of the perfect crystal, for its lattice, in our DFT code (3 atoms): 20 s on 16 vCPUs (AMD EPYC).", "PBEsol single point, with a search for lower electronic states, in our DFT code, 4 runs (81 atoms): 78 to 196 s each on 8 vCPUs (AMD EPYC).", "RPBE stresses of the perfect crystal, for its lattice, in our DFT code (3 atoms): 19 s on 16 vCPUs (AMD EPYC).", "RPBE single point, with a search for lower electronic states, in our DFT code, 4 runs (81 atoms): 99 to 208 s each on 8 vCPUs (AMD EPYC).", "r²SCAN single point, with a search for lower electronic states, in our DFT code, 7 runs (135 atoms): 614 to 2,457 s each on 16 vCPUs (AMD EPYC, Intel Xeon).", "r²SCAN single point, with a search for lower electronic states, in our DFT code, 6 runs (135 to 432 atoms): 43 to 214 s each on one H100.", "PBEsol single point, with a search for lower electronic states, in our DFT code, 5 runs (135 to 432 atoms): 24 to 62 s each on one H100.", "PBEsol single point, with a search for lower electronic states, in our DFT code, 2 runs (135 atoms): 23 to 97 s each on one H200.", "RPBE single point, with a search for lower electronic states, in our DFT code, 5 runs (135 to 432 atoms): 21 to 81 s each on one H100.", "RPBE single point, with a search for lower electronic states, in our DFT code, 2 runs (135 atoms): 31 to 83 s each on one H200.", "r²SCAN relaxation in our DFT code, in which at least one calculation stopped for want of memory, 4 runs: 616 to 6,537 s each on 8 vCPUs (AMD EPYC, Intel Xeon).", "r²SCAN relaxation in our DFT code (135 atoms): 16 s on one H200.", "r²SCAN relaxation in our DFT code, 4 runs (135 to 432 atoms): 15 to 34 s each on one H100.", "r²SCAN single point, with a search for lower electronic states, in our DFT code (135 atoms): 166 s on one H200.", "rev-vdW-DF2 stresses of the perfect crystal, for its lattice, in our DFT code (3 atoms): 36 s on 16 vCPUs (Intel Xeon).", "rev-vdW-DF2 single point, with a search for lower electronic states, in our DFT code, 2 runs (81 atoms): 112 to 127 s each on 8 vCPUs (AMD EPYC).", "rev-vdW-DF2 single point, with a search for lower electronic states, in our DFT code, 2 runs (432 atoms): 22 to 34 s each on one H100."]}